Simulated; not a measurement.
{"formula": "As2Se3", "space_group": "C2/m", "property": "a dopant's or impurity's charge states, levels and formation energy", "of": {"defect": "interstitial Ni"}, "series": ["Guests between the atoms in As2Se3 (C2/m)", "Ni between the atoms in different crystals"], "results": {"r²SCAN+rVV10": {"method": {"name": "r²SCAN+rVV10 supercell at one k-point, searched from several starting structures in PBEsol, corrected for its size, and set against HSE06's band edges, with the energies of the states that are stable or nearly so from a larger supercell of 100 atoms at four k-points", "program": "VASP 6.6.1 for the supercells and the alignment of the band edges, and our DFT code for the host's permittivities, gap in HSE06 and competing phases, with our own scripts for the search, the relaxations and the size correction", "known_error": "As it's run here, against 10 measured levels of interstitials (all in Si or Ge), this method was 0.08 eV off on average, or 7% of the gap (18% at worst), where guessing mid-gap is 27% off. Any that it didn't find in the gap (2) count as at its edge. That passed our mark. For impurities of all sorts it missed our pass mark in Ge, since it lacked over a fifth of the levels and it often mistook the change from one guest to another: 29 levels were 24% of the gap off on average, and mostly too high. The tests of the method as it's run here weren't blind: the calculation, and our rules for which values count, were refined after results on those cases had been seen, though nothing was fitted to them. Formation energies were checked only for 8 interstitial 3d metals in Si, and were 0.43 eV (16%) from measured ones on average, and mostly too low.", "formation_energies": "They are VASP's, all raised by 0.02 eV, which is our DFT code's difference from it on single points at a charge of 0, each with its own elements. That is because VASP's PAW files here are lighter."}, "values": {"host_band_gap_in_HSE06_eV": 1.06, "stable_charges": [2, 1, 0], "further_charges_may_be_stable": true, "transition_levels": [{"charges": "+2/+1", "above_valence_band_eV": 0.38, "below_conduction_band_eV": 0.68}, {"charges": "+1/0", "above_valence_band_eV": 0.39, "below_conduction_band_eV": 0.67}], "formation_energy_with_fermi_level_at_valence_band_top_eV": {"+3": 0.52, "+2": 0.37, "+1": 0.75, "0": 1.14}, "formation_energy_with_fermi_level_in_mid_gap_eV": 1.14, "growth_for_these_energies": {"favours_the_defect": "most", "chemical_potentials_from_elements_at_0_K_eV": {"Ni": -0.79}, "in_equilibrium_with": ["solid NiAsSe from the Materials Project", "solid NiSe₂ from the Materials Project"]}, "unpaired_electrons": {"+2": 2, "+1": 1, "0": 0}, "capture_of_a_carrier": {"check_of_the_relaxation_energy": {"method": "r²SCAN+rVV10 in VASP, on its own structures, corrected for each cell's size", "in_the_first_supercell_at_one_k_point_eV": 0.21, "in_100_atoms_with_four_k_points_eV": 0.2}, "charge_before": 1, "captures": "electron", "zero_phonon_line_eV": 0.67, "relaxation_energy_eV": 0.21, "mean_phonon_energy_meV": 21, "huang_rhys_factor": 10.1, "classical_barrier_to_nonradiative_capture_eV": 0.24, "emission_peak_if_radiative_eV": 0.46, "emission_width_at_300_K_eV": 0.25}}, "bader_charges": {"method": "Bader's partition of r²SCAN+rVV10's density in our DFT code, on VASP's structures and spins, in units of e. They are usually much smaller than formal charges.", "by_the_cell's_charge": {"+2": {"guest": 0.63, "nearest_neighbours": [{"element": "As", "count": 1, "mean_charge": 0.45, "in_the_perfect_crystal": 0.54}, {"element": "Se", "count": 5, "mean_charge": -0.41, "in_the_perfect_crystal": -0.4}]}, "+1": {"guest": 0.36, "nearest_neighbours": [{"element": "As", "count": 2, "mean_charge": 0.46, "in_the_perfect_crystal": 0.54}, {"element": "Se", "count": 3, "mean_charge": -0.4, "in_the_perfect_crystal": -0.39}]}, "0": {"guest": 0.21, "nearest_neighbours": [{"element": "As", "count": 2, "mean_charge": 0.46, "in_the_perfect_crystal": 0.54}, {"element": "Se", "count": 3, "mean_charge": -0.41, "in_the_perfect_crystal": -0.39}]}}}, "second_code": {"method": "Our DFT code repeated the stable states in r²SCAN+rVV10 as single points on VASP's structures and spins, with its own PAW files and its own energies of the elements. It then searched each for a lower electronic state, with the spin free and the atoms held. The structures, the band edges, any change in a larger supercell and any hydrogen-like estimate are taken from the first calculation, so those aren't checked.", "levels_above_valence_band": {"(+2/+1)": {"VASP_eV": 0.38, "dft_eV": 0.41, "difference_as_percent_of_the_gap": 2.4}, "(+1/0)": {"VASP_eV": 0.39, "dft_eV": 0.41, "difference_as_percent_of_the_gap": 2.3}}, "formation_energy_from_the_elements_in_mid_gap": {"VASP_eV": 0.34, "dft_eV": 0.36, "difference_as_percent": 5.3}, "search_by_charge": {"+2": "It found no state more than 0.05 eV lower.", "+1": "It found no state more than 0.05 eV lower.", "0": "It found no state more than 0.05 eV lower."}}, "g0w0": {"method": "Our DFT code ran G₀W₀ from r²SCAN, without spin–orbit coupling, on the host's own cell, with a k-mesh of 7×4×3, and on the defect's closed shells, with the supercell's 50 sites and one k-point. A closed shell's quasiparticle gives the level with the atoms held, and our own code corrects that for the cell's size, taking its charge as a point. VASP's energy of the relaxation that follows is added where an electron leaves, and subtracted where one arrives. A level that takes several electrons at once is the mean of its steps. These levels weren't converged in the cell's size or checked against measurements, and a d or f level can depend strongly on the functional from which G₀W₀ starts.", "host's_gap_eV": 1.04, "levels": {"(+1/0)": {"r²SCAN+rVV10's_level_as_percent_of_HSE06's_gap": 37, "G₀W₀'s_level_above_its_valence_band_eV": 0.4, "as_percent_of_its_gap": 38, "steps": [{"from_charge": 0, "to_charge": 1, "G₀W₀'s_level_with_the_atoms_held_eV": 0.16, "r²SCAN+rVV10's_relaxation_energy_eV": 0.2, "change_in_a_larger_supercell_eV": 0.04}]}}}}, "HSE06": {"method": {"name": "HSE06 supercell at one k-point, with the atoms relaxed from where r²SCAN+rVV10 left them after a search in PBEsol, and also from where the other hybrid did, and corrected for its size, with r²SCAN+rVV10's changes of energy in a larger supercell of 100 atoms at four k-points", "program": "Our DFT code, after the semilocal runs in VASP 6.6.1, with our own scripts for the search, the relaxations and the size correction", "known_error": "As it's run here, against 9 measured levels of interstitials (all in Si or Ge), this method was 0.13 eV off on average, or 12% of the gap (28% at worst), where guessing mid-gap is 26% off. Any that it didn't find in the gap (2) count as at its edge. That missed our pass mark, since it lacked over a fifth of the levels. It gave no value for 1 more. For impurities of all sorts it missed our pass mark in Ge, since it lacked over a fifth of the levels and it often mistook the change from one guest to another: 30 levels were 24% of the gap off on average, and mostly too high. The tests of the method as it's run here weren't blind: the calculation, and our rules for which values count, were refined after results on those cases had been seen, though nothing was fitted to them."}, "values": {"host_band_gap_eV": 1.02, "stable_charges": [2, 1, 0], "further_charges_may_be_stable": true, "transition_levels": [{"charges": "+2/+1", "above_valence_band_eV": 0.55, "below_conduction_band_eV": 0.47}, {"charges": "+1/0", "above_valence_band_eV": 0.86, "below_conduction_band_eV": 0.16}], "capture_of_a_carrier": {"check_of_the_relaxation_energy": {"method": "r²SCAN+rVV10 in VASP, on its own structures, corrected for each cell's size", "in_the_first_supercell_at_one_k_point_eV": 0.44, "in_100_atoms_with_four_k_points_eV": 0.29, "note": "If the defect's level is nearly degenerate, those four can hide a real Jahn–Teller distortion, and that cell's value may itself be too low."}, "doubt": "In r²SCAN+rVV10 a larger supercell with four k-points makes the relaxation energy 34% lower. If the defect's level is nearly degenerate, those four can hide a real Jahn–Teller distortion, and that cell's value may itself be too low. Neither cell's value is known to be right. This capture's own is the first cell's, so it and the distance, Huang–Rhys factor, barrier and emission that go with it can't be trusted. The zero-phonon line doesn't depend on it.", "charge_before": 1, "captures": "hole", "zero_phonon_line_eV": 0.55, "relaxation_energy_eV": 0.59, "mean_phonon_energy_meV": null, "huang_rhys_factor": null, "classical_barrier_to_nonradiative_capture_eV": null, "emission_peak_if_radiative_eV": null, "emission_width_at_300_K_eV": null}}}, "DD-RSH-CAM": {"method": {"name": "DD-RSH-CAM supercell at one k-point, with the atoms relaxed from where r²SCAN+rVV10 left them after a search in PBEsol, and also from where the other hybrid did, and corrected for its size, with r²SCAN+rVV10's changes of energy in a larger supercell of 100 atoms at four k-points", "program": "Our DFT code, after the semilocal runs in VASP 6.6.1, with our own scripts for the search, the relaxations and the size correction", "known_error": "As it's run here, against 9 measured levels of interstitials (all in Si or Ge), this method was 0.23 eV off on average, or 20% of the gap (54% at worst), and mostly too high, where guessing mid-gap is 26% off. Any that it didn't find in the gap (2) count as at its edge. That missed our pass mark, since it lacked over a fifth of the levels. It gave no value for 1 more. For impurities of all sorts it missed our pass mark in Ge, since it lacked over a fifth of the levels and it often mistook the change from one guest to another: 30 levels were 23% of the gap off on average, and mostly too high. The tests of the method as it's run here weren't blind: the calculation, and our rules for which values count, were refined after results on those cases had been seen, though nothing was fitted to them."}, "values": {"host_band_gap_eV": 0.94, "stable_charges": null, "transition_levels": [{"charges": "+2/+1", "above_valence_band_eV": null, "below_conduction_band_eV": null}, {"charges": "+1/0", "above_valence_band_eV": null, "below_conduction_band_eV": null}]}}}, "formation_energy_from_the_elements_in_mid_gap": {"about": "The guest comes from its element at 0 K, and any atom that it replaces returns to its own, so no compound limits their chemical potentials. The Fermi level is in the middle of HSE06's gap, and each method has its own lowest charge there. The elements have r²SCAN's structures and magnetic orders in each method, but for weak moments and moves worth under 0.05 eV, and any change that r²SCAN found in a larger supercell is added in each. Unless it's noted otherwise, the r²SCAN and rev-vdW-DF2 values are VASP's, shifted by our DFT code's difference from it on single points in r²SCAN. The HSE06 value comes from the same code and supercells as its levels, with no dispersion forces. The rev-vdW-DF2 value comes from single points in VASP on r²SCAN's structures and spins, at each charge within 0.5 eV of the lowest in r²SCAN. HSE06's and rev-vdW-DF2's formation energies haven't been checked against measurements. The charge in mid-gap is 0 in r²SCAN+rVV10, +2 in HSE06, 0 in rev-vdW-DF2. HSE06's value rests on elemental Ni, and a hybrid is poorly suited to a magnetic metal.", "r²SCAN+rVV10": {"program": "VASP, shifted towards our DFT code", "charge": 0, "energy_eV": 0.36}, "HSE06": {"program": "our DFT code", "charge": 2, "energy_eV": -0.12, "by_charge_with_fermi_level_at_valence_band_top_eV": {"+2": -1.14, "+1": -0.59, "0": 0.27}}, "rev-vdW-DF2": {"program": "VASP, shifted towards our DFT code", "charge": 0, "energy_eV": 0.41}, "agreement": {"on_the_sign": "they disagree", "spread_eV": 0.53, "spread_as_percent_of_the_mean_size": 179}}, "explaining_quantities": {"about": "These are for the first supercell, and the charges that came out stable, except those whose energy is only an estimate. Each functional relaxes from the last one's structure, and stops once it's predicted to gain under 8 meV more (16 in r²SCAN, after its first step), so distances may be a few hundredths of an Å off its own minimum, or still the last one's. One k-point can split bonds that should be equal, by as much as 6% for a soft centre in a narrow gap, and so a splitting of that size doesn't show a real distortion. A guest's move off its site may be false too. Orbitals are Kohn–Sham ones at the supercell's one k-point, which misses the band edges, and count from that functional's own valence-band top with no correction for the cell's charge, so they aren't transition levels. The nearest atoms needn't all be bonded.", "host_band_edges_on_r²SCAN+rVV10's_structure_with_the_mean_potentials_aligned": {"r²SCAN+rVV10": {"valence_band_top_eV": 0.0, "conduction_band_bottom_eV": 0.74}, "HSE06": {"valence_band_top_eV": -0.15, "conduction_band_bottom_eV": 0.91}}, "host_static_permittivity_in_r²SCAN_principal_values": [13.2, 77.5, 100.7], "r²SCAN+rVV10": {"moments_and_shares": "within VASP's atomic spheres", "by_charge": {"+2": {"nearest_atoms_Å": {"As": [2.42], "Se": [2.48, 2.48, 2.58, 2.63, 2.64]}, "largest_move_of_a_host_atom_Å": 0.2, "the_cell's_moment_μB": 2, "moment_on_the_guest_μB": 1.18, "highest_filled_orbital": {"eV": -0.13, "percent_on_the_guest": 8}, "lowest_empty_orbital": {"eV": 0.61, "percent_on_the_guest": 62}}, "+1": {"nearest_atoms_Å": {"As": [2.3, 2.43], "Se": [2.31, 2.33, 2.42]}, "largest_move_of_a_host_atom_Å": 0.63, "the_cell's_moment_μB": 1, "moment_on_the_guest_μB": 0.64, "highest_filled_orbital": {"eV": 0.0, "percent_on_the_guest": 30}, "lowest_empty_orbital": {"eV": 0.39, "percent_on_the_guest": 58}}, "0": {"nearest_atoms_Å": {"As": [2.23, 2.38], "Se": [2.31, 2.35, 2.4]}, "largest_move_of_a_host_atom_Å": 0.58, "the_cell's_moment_μB": 0, "highest_filled_orbital": {"eV": 0.08, "percent_on_the_guest": 36}, "lowest_empty_orbital": {"eV": 1.08, "percent_on_the_guest": 6}}}}, "HSE06": {"moments_and_shares": "Hirshfeld's and Voronoi's, in our DFT code", "by_charge": {"+2": {"nearest_atoms_Å": {"As": [2.48], "Se": [2.49, 2.49, 2.56, 2.68, 2.68]}, "largest_move_of_a_host_atom_Å": 0.23, "the_cell's_moment_μB": 2, "moment_on_the_guest_μB": 1.42, "highest_filled_orbital": {"eV": -0.2, "percent_on_the_guest": 2}, "lowest_empty_orbital": {"eV": 1.24, "percent_on_the_guest": 12}}, "+1": {"nearest_atoms_Å": {"As": [2.35, 2.52], "Se": [2.36, 2.37, 2.45]}, "largest_move_of_a_host_atom_Å": 0.72, "the_cell's_moment_μB": 1, "moment_on_the_guest_μB": 0.92, "highest_filled_orbital": {"eV": -0.07, "percent_on_the_guest": 17}, "lowest_empty_orbital": {"eV": 1.42, "percent_on_the_guest": 4}}, "0": {"nearest_atoms_Å": {"As": [2.24, 2.33], "Se": [2.28, 2.35, 2.43]}, "largest_move_of_a_host_atom_Å": 0.65, "the_cell's_moment_μB": 0, "highest_filled_orbital": {"eV": 0.02, "percent_on_the_guest": 19}, "lowest_empty_orbital": {"eV": 1.43, "percent_on_the_guest": 2}}}}, "DD-RSH-CAM": {"moments_and_shares": "Hirshfeld's and Voronoi's, in our DFT code", "by_charge": {"+2": {"is_settled": false, "nearest_atoms_Å": {"Se": [2.55, 2.54, 2.59, 2.69, 2.69], "As": [2.57, 3.15]}, "largest_move_of_a_host_atom_Å": 0.24, "the_cell's_moment_μB": 2, "moment_on_the_guest_μB": 1.75, "highest_filled_orbital": {"eV": -0.2, "percent_on_the_guest": 0}, "lowest_empty_orbital": {"eV": 1.22, "percent_on_the_guest": 2}}}}}, "structure": {"host": {"relaxed_in": "r²SCAN+rVV10", "relaxed_by": "our DFT code", "cell": {"a": 13.681, "b": 3.733, "c": 9.505, "beta": 94.74}, "sites": [["As", "4i", 0.1153, 0, 0.4327], ["As", "4i", 0.2954, 0, 0.8623], ["Se", "4i", 0.131, 0, 0.966], ["Se", "4i", 0.2728, 0, 0.3345], ["Se", "4i", 0.4666, 0, 0.7111]], "starting_structure": "a measured one from the Crystallography Open Database"}, "defect_in_r²SCAN+rVV10": {"supercell_vectors_Å": [[-0.808, 0.0, 9.471], [6.841, -9.333, 0.016], [6.841, 9.333, 0.016]], "the_16_nearest_atoms_from_the_guest_by_charge_Å": {"+2": [["As", -0.24, 0.0, 2.41], ["Se", -1.58, -1.91, 0.08], ["Se", -1.58, 1.91, 0.07], ["Se", -0.12, 0.0, -2.58], ["Se", 1.97, -1.72, -0.34], ["Se", 1.97, 1.72, -0.34], ["As", -2.51, 0.01, -1.93], ["As", 3.12, 0.0, 1.07], ["Se", -2.54, 0.01, 3.06], ["Se", 0.75, -1.86, 3.67], ["Se", 0.75, 1.87, 3.67], ["As", -3.78, -1.78, 1.1], ["As", -3.78, 1.79, 1.09], ["As", -0.24, -3.74, 2.34], ["As", -0.24, 3.75, 2.34], ["Se", -0.1, -3.74, -2.77]], "+1": [["As", -0.6, -2.17, 0.47], ["Se", 0.7, 0.45, 2.16], ["Se", -1.74, 0.23, -1.54], ["Se", 1.76, 0.19, -1.66], ["As", -0.32, 2.26, 0.82], ["As", 2.88, -1.73, -0.45], ["Se", -2.63, -1.73, 1.65], ["As", 2.89, 2.12, -0.46], ["Se", -2.59, 2.1, 1.66], ["As", -1.71, 0.21, 3.41], ["As", -3.95, 0.18, -0.53], ["Se", -1.69, -3.59, -1.39], ["Se", 0.62, -3.68, 2.08], ["Se", 1.85, -3.54, -1.86], ["Se", 4.21, 0.21, 1.68], ["Se", -1.77, 3.92, -1.47]], "0": [["As", -0.66, -2.06, 0.56], ["Se", -1.82, 0.25, -1.4], ["Se", 0.61, 0.41, 2.23], ["As", -0.4, 2.19, 0.85], ["Se", 1.76, 0.22, -1.62], ["As", 2.84, -1.68, -0.37], ["As", 2.86, 2.13, -0.39], ["Se", -2.7, -1.71, 1.77], ["Se", -2.65, 2.1, 1.74], ["As", -1.73, 0.22, 3.48], ["As", -4.07, 0.2, -0.42], ["Se", -1.75, -3.56, -1.28], ["Se", 0.58, -3.61, 2.17], ["Se", 1.82, -3.52, -1.76], ["As", -2.52, -1.61, -3.36], ["Se", 4.17, 0.23, 1.75]]}}}, "notes": {"on all the methods": ["Charges from +4 to 0 were calculated, in a supercell of 50 atoms whose images lie 9.5 Å apart. There, at one mean-value k-point, away from Γ, VASP relaxed 126 defect structures with PBEsol, and then, with r²SCAN+rVV10, the best at each charge that the defect held. A relaxation stops, often at its first step in the second functional, once it is predicted to gain under 4 meV more in the first or 8 meV in the second (16 after its first step), and that gain is counted. One that runs out of steps may have up to 50 meV left. The size correction (after Kumagai and Oba) uses a static permittivity of 13 to 101 by axis. Of the structures in PBEsol, 60 began from random places, at charges of +4, +3, +2, +1 and 0, and six of these came to no usable end. Where PBEsol left other forms near the best there, the lowest few were relaxed in r²SCAN+rVV10 too. Last, ten in PBEsol began from the best structure of a nearby charge, which led to a lower state at a charge of +2. That stage, with its finds carried to nearby charges, lowered the first supercell's own state by 0.05 eV at +2. Since the first supercell's size can decide between close structures, four more of them, at charges of +3, +2, +1 and 0, were relaxed in r²SCAN+rVV10 in a larger one too. No clearly lower state came of that.", "Only its likeliest places and some random ones were calculated, so a lower one may have been missed.", "A guest that takes a host atom's site, and leaves that atom between the others, can count as this defect too, but the search often misses such forms. The values aren't compared with those of the two as separate defects, which may cost less.", "Only the nearest neighbours are listed, so longer bonds may be left out.", "Every value leaves out spin–orbit coupling, which in r²SCAN+rVV10 hardly changes the host's gap.", "The host was relaxed with its symmetry kept. On a coarser k-mesh that both codes took, VASP's gap with the supercell's PAW files differs from our DFT code's in HSE06 by −0.013 eV (−1.2%), and in DD-RSH-CAM by +0.009 eV (+0.9%).", "DD-RSH-CAM's share of exact exchange comes from the electronic permittivity in r²SCAN, and wasn't made self-consistent. Fitted to the screening in the random-phase approximation on r²SCAN's bands, its inverse range is 1.22 Å⁻¹.", "The search can still miss a lower structure. In 91 settled defects of a random sample, twelve further random starting structures at each charge that they held lowered the least energy at some Fermi level by over 0.1 eV in 11, in r²SCAN's first supercell. The median of those falls was 0.4 eV (17% of the gap), and the largest 1.9 eV. Counting unstable charges too, 27 of 424 states fell by over 0.1 eV. This record's values include no such further random structures.", "At a charge of +2, the search's last stage replaced its earlier state, for a gain of under 0.5 eV. That earlier state could still be the lower in a larger supercell or a hybrid.", "To scale any error here, 0.1 eV is 9.4% of this crystal's gap in HSE06. The tests and other runs of ours that the methods' notes cite mostly used earlier builds of the programs."], "on r²SCAN+rVV10": ["Aligned by the mean electrostatic potential, HSE06's valence-band top lies 0.15 eV below r²SCAN+rVV10's, and its conduction-band bottom 0.17 eV above r²SCAN+rVV10's, whose gap is 0.74 eV with the supercell's settings. Unless it is said below, a deep level stays put while those edges move, so its depth changes by that edge's shift.", "With r²SCAN+rVV10, VASP also relaxed the states that are stable or nearly so in a larger supercell, of 100 atoms whose images lie 13.7 Å apart, and corrected them likewise. That changed their energies by +0.12 eV at +3, +0.10 eV at +2, +0.01 eV at +1 and +0.04 eV at 0. In that cell they and the perfect crystal were last relaxed with four k-points in place of one, which by itself changed their energies by up to 0.02 eV, except that a state with a trapped or a widely spread carrier kept one, and takes that change from a state without it. The results include those changes, while the structures and the relaxation that follows a capture are the first cell's. Any other charge takes the change of the nearest one that was repeated. Counting from the valence-band top, the first cell alone gave (+2/0) at 0.41 eV.", "At a charge of +2, with two unpaired electrons and 68% of the atoms' spin on one Ni, it has 1 As at 2.42 Å and 5 Se at 2.48 to 2.64 Å. At a charge of +1, with one unpaired electron and 66% of the atoms' spin on one Ni, it has 2 As at 2.30 to 2.43 Å and 3 Se at 2.31 to 2.42 Å. At a charge of 0, it has 2 As at 2.23 to 2.38 Å and 3 Se at 2.31 to 2.40 Å.", "From its element at 0 K, whatever else that would form, it costs 0.79 eV less.", "At a charge of +1 the defect can capture an electron from the conduction-band bottom, which frees 0.67 eV. The atoms then move, by 2.7 amu^½ Å in mass-weighted distance, and give 0.21 eV to phonons, so the emission peaks at 0.46 eV. Of that relaxation, 0.06 eV is the correction for the cell's size, mostly for the ions' polarisation beyond it. The motion and its forces are only those within the cell. By the forces that set off that motion, the phonons' mean energy is 21 meV, and so the Huang–Rhys factor is 10. That makes the band 0.16 eV wide at half its height in the cold, and 0.25 eV at 300 K. The two states' parabolas cross 0.24 eV up, which is the classical barrier to capture without light. Any error in HSE06's gap passes into these energies. Stiff modes rule the phonons' mean energy, so the Huang–Rhys factor is a lower bound. This isn't the light of a transition within Ni's own d or f shells, which wasn't calculated. In our tests of an earlier version of this method in GaN, emission peaks were 0.15 to 0.9 eV too low, or 4 to 26% of its gap.", "Where Ni has a partly filled d or f shell, its levels are less sure, since r²SCAN misplaces such a shell. No run was made at a negative charge, since the search stops where PBEsol shows no level of the defect's own for more electrons, so such a state isn't ruled out.", "At a charge of +4 and +3, where it isn't stable, the last carriers may be the band's own, which only so small a cell holds near the defect. The charge +1 is stable by only 0.01 eV, which is within this method's error, so it may not be stable at all.", "The chemical potentials rest on energies at 0 K in r²SCAN+rVV10, by our DFT code, of the elements, the host and any competing phases, each relaxed within its symmetry and searched for lower magnetic states in small cells. Those phases were picked from lists of known and predicted crystals by earlier calculations and learned potentials' estimates, so one may have been missed. Unmeasured cells that seem to be only the host with a little of the guest weren't counted."], "on HSE06": ["Our DFT code then relaxed the perfect cell and eight of the defect's structures in HSE06, on the same lattice but without dispersion forces. The perfect cell's atoms moved by up to 0.03 Å, which gained 0.09 eV, and the defect's structures were given the same moves beforehand. The valence-band top and the gap of 1.02 eV are HSE06's by our DFT code for the crystal's own cell, whose atoms were relaxed likewise, but on a k-mesh and with its symmetry kept. That narrowed the gap by 0.04 eV.", "At each structure's end our DFT code searched for a lower electronic state, with the net spin free. The atoms were held in that search, so it can miss a state that is lower only once they have moved. At a charge of +4 it found a state 0.23 eV lower, with a net moment of 0.0 μB, which isn't counted, since a carrier is in a band or a wide orbital there, which gains too much by exchange with itself in so small a cell.", "At a charge of +1 the defect was also relaxed from the structure and spin that it has in DD-RSH-CAM, which gave no clearly lower state that it holds tightly. At a charge of 0 the defect was also relaxed from the structure and spin that it has in DD-RSH-CAM, which gave no clearly lower state that it holds tightly.", "With r²SCAN+rVV10, VASP also relaxed the states that are stable or nearly so in a larger supercell, of 100 atoms whose images lie 13.7 Å apart, and corrected them likewise. That changed their energies by +0.12 eV at +3, +0.10 eV at +2, +0.01 eV at +1 and +0.04 eV at 0. In that cell they and the perfect crystal were last relaxed with four k-points in place of one, which by itself changed their energies by up to 0.02 eV, except that a state with a trapped or a widely spread carrier kept one, and takes that change from a state without it. HSE06 wasn't run in that cell, and its energies at those charges are given the same changes. Any other charge takes the change of the nearest one that was repeated.", "As the Fermi level rises through the gap, the defect's charge goes from +2 to +1, then 0. (+2/+1) lies 0.55 eV above the valence-band top and 0.47 eV below the conduction-band bottom. (+1/0) lies 0.86 eV above the valence-band top and 0.16 eV below the conduction-band bottom. No negative state was found to be stable in the gap.", "Counting from the valence-band top, the study from r²SCAN+rVV10's energies, in HSE06's gap of 1.06 eV on r²SCAN's structure, has (+2/+1) at 0.38 eV; (+1/0) at 0.39 eV.", "At a charge of +2, with two unpaired electrons and 70% of the atoms' spin on one Ni, it has 1 As at 2.48 Å and 5 Se at 2.49 to 2.68 Å. At a charge of +1, with one unpaired electron and 82% of the atoms' spin on one Ni, it has 2 As at 2.35 to 2.52 Å and 3 Se at 2.36 to 2.45 Å, and one As atom has moved 0.7 Å away from it. At a charge of 0, it has 2 As at 2.24 to 2.33 Å and 3 Se at 2.28 to 2.43 Å.", "In HSE06 some of the charge is in a band at a charge of +3, so that state is left out.", "The defect's own relaxation in HSE06 gained 0.18 eV at +4, 0.05 eV at +2, 0.16 eV at +1 and 0.09 eV at 0.", "At a charge of +1 the defect can capture a hole from the valence-band top, which frees 0.55 eV. The atoms then rearrange, by 21.6 amu^½ Å in mass-weighted distance, and give 0.59 eV to phonons. Of that relaxation, 0.09 eV is the correction for the cell's size, mostly for the ions' polarisation beyond it. The motion and its forces are only those within the cell. An atom moves by 1.5 Å or more, even to the nearest copy of the final structure. Any error in HSE06's gap passes into these energies. So this capture's relaxation may include a step from one well to another, which one pair of parabolas doesn't describe, and no phonon energy, Huang–Rhys factor, barrier or width is given. With the atoms held, the captured hole's level lies near its band as the supercell's own run has that, which needn't be at the edge from which these energies count. So it may be mixed with that band's states, which would weaken the forces, and the phonons' energy, the Huang–Rhys factor and any emission's width aren't settled. This isn't the light of a transition within Ni's own d or f shells, which wasn't calculated. This hybrid's light, as it's calculated here, wasn't checked against measurement. In r²SCAN+rVV10 a larger supercell with four k-points makes the relaxation energy 34% lower. If the defect's level is nearly degenerate, those four can hide a real Jahn–Teller distortion, and that cell's value may itself be too low. Neither cell's value is known to be right. This capture's own is the first cell's, so it and the distance, Huang–Rhys factor, barrier and emission that go with it can't be trusted. The zero-phonon line doesn't depend on it.", "Where Ni has a partly filled d or f shell, its levels are less sure, since its starting structures and spins come from semilocal functionals, and a hybrid too can misplace such a shell. No run was made at a negative charge, since the search stops where PBEsol shows no level of the defect's own for more electrons, so such a state isn't ruled out."], "on DD-RSH-CAM": ["Our DFT code then relaxed the perfect cell and eight of the defect's structures in DD-RSH-CAM, on the same lattice but without dispersion forces. The perfect cell's atoms moved by up to 0.02 Å, which gained 0.05 eV, and the defect's structures were given the same moves beforehand. The valence-band top and the gap of 0.94 eV are DD-RSH-CAM's by our DFT code for the crystal's own cell, whose atoms were relaxed likewise, but on a k-mesh and with its symmetry kept. That narrowed the gap by 0.02 eV. DD-RSH-CAM's share of exact exchange falls from 100% at short range to 6% at long range, which is the inverse of the crystal's electronic permittivity, and is half way between at 0.4 Å.", "At each structure's end our DFT code searched for a lower electronic state, with the net spin free. The atoms were held in that search, so it can miss a state that is lower only once they have moved. At a charge of 0 the state that counts is that search's, with opposed moments and no net spin, and lies 1.24 eV below the state with no net spin from which the search began, which is part of its gain on relaxing.", "At a charge of +1 the defect was also relaxed from the structure and spin that it has in HSE06, which gave no clearly lower state that it holds tightly. At a charge of 0 the defect was also relaxed from the structure and spin that it has in HSE06, which gave no clearly lower state that it holds tightly.", "With r²SCAN+rVV10, VASP also relaxed the states that are stable or nearly so in a larger supercell, of 100 atoms whose images lie 13.7 Å apart, and corrected them likewise. That changed their energies by +0.12 eV at +3, +0.10 eV at +2, +0.01 eV at +1 and +0.04 eV at 0. In that cell they and the perfect crystal were last relaxed with four k-points in place of one, which by itself changed their energies by up to 0.02 eV, except that a state with a trapped or a widely spread carrier kept one, and takes that change from a state without it. DD-RSH-CAM wasn't run in that cell, and its energies at those charges are given the same changes. Any other charge takes the change of the nearest one that was repeated.", "As the Fermi level rises through the gap, the defect's charge seems to go from +2 to +1, then 0. (+2/+1) isn't settled: at a charge of +1, a further electron may well be held like the one before it, but this method can't show by how much. (+1/0) isn't settled: at a charge of +1, a further electron may well be held like the one before it, but this method can't show by how much. It isn't known whether the defect can turn negative.", "Counting from the valence-band top, the study from r²SCAN+rVV10's energies, in HSE06's gap of 1.1 eV, has (+2/+1) at 0.38 eV; (+1/0) at 0.39 eV. That puts (+2/+1) 0.68 eV and (+1/0) 0.67 eV below HSE06's conduction-band bottom.", "At a charge of +2, with two unpaired electrons and 87% of the atoms' spin on one Ni, it has 5 Se at 2.54 to 2.69 Å and 1 As at 2.57 Å.", "At a charge of 0 it can rearrange, but the best such structure that was found misses being stable by 0.36 eV where it comes nearest: it has 4 Se at 2.44 to 2.97 Å and 2 As at 2.46 Å, and one As atom has moved 1.1 Å away from it.", "In DD-RSH-CAM some of the charge is in a band at a charge of +4 and +3, so those are left out.", "The defect's own relaxation in DD-RSH-CAM gained 0.15 eV at +2, 0.47 eV at +1 and 1.37 eV at 0.", "Where Ni has a partly filled d or f shell, its levels are less sure, since its starting structures and spins come from semilocal functionals, and a hybrid too can misplace such a shell.", "These further numbers aren't settled. By DD-RSH-CAM's own states, at +4, +3, +2, +1 and 0, (+1/0) lies 0.10 eV inside the conduction band, and (+2/+1) lies 0.26 eV inside the conduction band."]}, "run_times": ["HSE06 single point, with a search for lower states, in our DFT code, 2 runs (50 to 51 atoms): 478 to 606 s each on 8 vCPUs (Intel Xeon).", "HSE06 relaxation, with a search for lower states, in our DFT code, 10 runs (50 to 51 atoms): 202 to 2,937 s each on 8 vCPUs (AMD EPYC, Intel Xeon).", "HSE06 band edges of the host in our DFT code, 2 runs (10 atoms): 55 to 75 s each on 16 vCPUs (Intel Xeon).", "HSE06 relaxation of the host's own cell in our DFT code (10 atoms): 69 s on 8 vCPUs (AMD EPYC).", "DD-RSH-CAM single point, with a search for lower states, in our DFT code (50 atoms): 540 s on 8 vCPUs (Intel Xeon).", "DD-RSH-CAM relaxation, with a search for lower states, in our DFT code, 10 runs (50 to 51 atoms): 719 to 14,067 s each on 8 vCPUs (AMD EPYC, Intel Xeon).", "DD-RSH-CAM band edges of the host in our DFT code, 2 runs (10 atoms): 70 to 75 s each on 16 vCPUs (AMD EPYC, Intel Xeon).", "DD-RSH-CAM relaxation of the host's own cell in our DFT code (10 atoms): 66 s on 8 vCPUs (AMD EPYC).", "HSE06 single point of a reference in our DFT code (1 atoms): 94 s on 8 vCPUs (AMD EPYC).", "r²SCAN+rVV10 single point, with a search for lower states, in our DFT code, 4 runs (50 to 51 atoms): 110 to 461 s each on 8 vCPUs (Intel Xeon).", "r²SCAN+rVV10 single point of a reference in our DFT code (1 atoms): 5 s on 8 vCPUs (AMD EPYC).", "G₀W₀ of the host in our DFT code (10 atoms): 77 s on 16 vCPUs (AMD EPYC).", "G₀W₀ of a doped supercell in our DFT code (51 atoms): 63 s on 16 vCPUs (AMD EPYC)."]}